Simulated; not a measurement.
{"formula": "Ru3CuGa4", "space_group": "Pmmm", "property": "Mössbauer parameters", "of": {"nucleus": "99Ru"}, "method": {"name": "r²SCAN", "program": "dft", "known_error": "In our tests its isomer shifts missed 11 measured ones by 0.06 mm/s on average, of a range of 1.9."}, "notes": ["The parameters are for atoms at rest. Velocities are for the γ ray of 89.4 keV. The coupling is eQVzz, for the excited level's tabulated quadrupole moment Q of +231 mb (Stone, IAEA, INDC(NDS)-0833, 2021). A site's number counts its element's sites in the structure's order.", "The isomer shift is against Ru metal, from the density at the nucleus by a straight line that is fitted to the measured shifts of 11 sites. Four of those are complex ions, which we calculated in salts of our own choice. We haven't compared this nucleus's calculated couplings with measured ones."], "values": {"sites": {"Ru1": {"isomer_shift_mm_per_s": -0.63, "quadrupole_coupling_mm_per_s": -0.07, "Vzz_1e21_V_per_m2": -0.89, "asymmetry": 0.4, "Vzz_axis": "along c"}, "Ru2": {"isomer_shift_mm_per_s": -0.65, "quadrupole_coupling_mm_per_s": -0.11, "Vzz_1e21_V_per_m2": -1.43, "asymmetry": 0.47, "Vzz_axis": "along b"}}, "mean_isomer_shift_mm_per_s": -0.64}, "structure": {"cell": {"a": 3.1, "b": 4.098, "c": 8.491}, "sites": [["Ru", "1a", 0, 0, 0], ["Ru", "2r", 0, 0.5, 0.271], ["Cu", "1c", 0, 0, 0.5], ["Ga", "1f", 0.5, 0.5, 0], ["Ga", "1h", 0.5, 0.5, 0.5], ["Ga", "2s", 0.5, 0, 0.2402]], "relaxed_in": "r²SCAN", "starting_structure": "a calculated one from the Alexandria database"}, "ground_state": {"method": "r²SCAN", "program": "dft", "energy_above_hull_meV_per_atom": 10, "magnetic_order": "none"}, "notes_on_the_results": {"notes": ["By Löwdin's projections, Ru1's d orbitals hold 7.59 electrons, and dxy + dx²−y² − (dxz + dyz)/2 − dz² is −0.03, with z along the axis of Vzz; Ru2's d orbitals hold 7.59 electrons, and dxy + dx²−y² − (dxz + dyz)/2 − dz² is −0.08, with z along the axis of Vzz. These counts move charge from anions to cations, so they compare only between sites with like neighbours, and to about 0.03 electron. A positive imbalance makes Vzz more positive, but uneven p orbitals, which aren't counted, often outweigh it."]}, "run_times": {"this_property": ["r²SCAN single point with electric field gradients, 2 runs (8 atoms): 14 s (1,800 k-points) and 24 s (3,528 k-points) on 16 vCPUs (AMD EPYC).", "r²SCAN single point (8 atoms, 792 k-points): 34 s on 4 vCPUs (AMD EPYC).", "Together these used 12 vCPU-minutes."]}}